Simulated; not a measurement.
{"material": "amorphous SiO₂/largely crystalline HfO₂ with an oxide layer of 50% V and 50% Y, at 3.6×10¹⁴ cations/cm²", "family": "thinner and thicker dipole layers between amorphous silica and largely crystalline hafnia", "design": {"dopant": "V", "codopant": "Y", "share": 50, "cations": 4}, "added_cations_1e14_per_cm2": {"V": 1.81, "Y": 1.81}, "method": "Learned potentials made this structure. NEP89 quenched the two films, and PET-MAD relaxed them, and then, with every mass set to 25 u, melted the middle of the stack at 5000 K, held it at 3200 K for 4.5 ps, cooled it to 1400 K in 9 ps and then to 100 K, and relaxed it. r²SCAN at 500 eV (PAW, Γ point, dipole correction) then relaxed it for up to 12 steps, towards 0.12 eV/Å. Atoms tagged 0 stayed where the potentials put them, and those tagged 2 moved as one body. The undoped stacks' and crystalline oxides' values were calculated beforehand in the DFT code, with the same PAW files. A threshold shift is the vacuum step of a blank, which is the same stack with a layer of HfO₂, less this stack's. The blank's layer has as many cations as this one. What HSE06 adds to the blank is taken from a blank with eight. No cell was tested for whether bonds still join the silica to the hafnia.", "check_against_measurements": "At this dose the method failed its check. With La, Al and Y, mean shifts from the blank were 0.165 V off, where predicting no shift gives 0.166, though the three came out in the measured order. From the stack with no layer, which wasn't the check's zero, they were 0.05 V off. The measured values were interpolated or scaled from other doses, and the other elements and quantities are unchecked at this one. No measured shift was compared for V. Measured with Y alone, in other stacks: −0.14 V for 0.1 nm of its oxide, and −0.22 V for 0.7 nm (Zheng et al., IEEE Transactions on Electron Devices, 2022).", "limits": "There is no silicon channel, gate metal or fixed charge, and the layer was put at the interface by hand. The potentials have no explicit long-range electrostatics. PET-MAD's energies favour large dipoles more than r²SCAN's do, so it probably exaggerates differences between layers. The slab's free faces can set its gap. The melt's height is fixed by an assumed volume for each oxide, which the added thickness mostly repeats.", "note": "This is one small glass. Its step scatters from glass to glass by 0.6 to 1.2 V, depending on the layer, so only the mean of many is a prediction. A state's shares are as the DFT code divides it among the atoms, and another division would give other shares.", "zero_of_the_shifts": "The blank only adds HfO₂ to HfO₂, which should shift nothing, yet its vacuum step lies 0.21 ± 0.05 V from that of the stack with no layer, for an unknown cause. So the zero of these shifts is unsure by about that much, and those from the blank were mostly more negative than the measured ones. This layer's mean shift is negative from the blank and positive from the stack with no layer, so the calculation doesn't show which way it moves a threshold.", "threshold_shift_of_all_cells_V": {"mean": -0.202, "standard_error": 0.075, "cells": 128, "mean_from_the_stack_with_no_layer": 0.011}, "r2SCAN": {"vacuum_step_hafnia_less_silica_eV": -0.538, "slab_gap_eV": 2.653, "highest_filled_state_shares": {"O": 0.96, "Si": 0.0, "Hf": 0.04, "Y": 0.0, "V": 0.0}, "lowest_empty_state_shares": {"O": 0.24, "Si": 0.01, "Hf": 0.03, "Y": 0.0, "V": 0.71}, "threshold_shift_V": 0.024, "largest_force_left_eV_per_angstrom": 0.478, "dopants": {"V": {"effective_coordination_number": 3.54, "oxygen_bond_angstrom": 1.726, "share_of_its_oxygens_on_Si": 0.33, "share_of_its_oxygens_on_Hf": 0.44}, "Y": {"effective_coordination_number": 5.13, "oxygen_bond_angstrom": 2.226, "share_of_its_oxygens_on_Si": 0.45, "share_of_its_oxygens_on_Hf": 0.45}}, "Si_O_Si_bridges": 42, "oxygens_on_one_Si": 12, "O_O_bonds": 0}, "structure_from_the_learned_potentials": {"cell_angstrom": [10.5, 10.5, 28.0], "elements": "O O O Si O O Si O O Si Si Si O O Si Si O Si O Si O Si Si Si O O Si O Si O O O Si Si O O Si O O Si O O Si O O O O O O O O O O Si O Si Si O O Si O O O O O O O O Si O O O O Hf Hf O O O O O O O O Hf Hf O O Hf O O O Hf O O O O Hf Hf O O O O Hf O Hf O O O Hf O Hf Hf O O O O O Hf Hf Hf O O O Hf Hf O O Hf O Hf O O O Hf O Hf O O O O Hf O Hf O O O O O O O O Y V Y V O", "tags": "011011110011110001000010000011011101011110111101000011001110011110001010212112212221211212111111112222111222212212111221122122111222221121122211111111111111", "positions_angstrom": [[9.99, 1.163, 5.379], [5.868, 1.172, 10.569], [4.55, 9.082, 13.953], [6.334, 0.602, 7.169], [10.214, 8.322, 9.36], [9.301, 6.208, 14.437], [6.858, 4.496, 11.392], [10.062, 9.401, 11.789], [8.33, 4.993, 7.872], [7.31, 4.896, 9.136], [0.293, 1.698, 9.237], [4.405, 8.778, 9.862], [8.105, 0.914, 11.493], [0.138, 2.643, 10.485], [10.016, 8.405, 7.76], [2.273, 7.023, 6.989], [2.165, 5.665, 6.091], [9.089, 5.661, 13.004], [5.89, 4.426, 8.455], [10.462, 2.546, 6.168], [2.137, 4.033, 8.161], [7.879, 7.685, 5.946], [3.226, 6.581, 11.462], [8.198, 4.75, 6.255], [9.816, 9.944, 7.259], [5.176, 10.099, 6.617], [4.969, 8.501, 6.839], [7.59, 0.715, 6.151], [4.96, 2.068, 11.609], [6.76, 5.835, 10.397], [8.616, 7.689, 7.383], [10.374, 4.629, 12.538], [0.444, 5.829, 11.516], [9.558, 9.487, 10.245], [2.608, 6.528, 8.514], [7.815, 3.738, 10.246], [9.007, 10.452, 5.934], [1.75, 6.527, 12.175], [3.276, 5.207, 10.555], [7.195, 0.343, 10.189], [9.819, 0.404, 9.568], [3.49, 7.952, 6.395], [5.266, 8.236, 12.752], [9.541, 6.676, 11.77], [2.169, 10.402, 11.354], [4.693, 1.448, 13.046], [8.546, 9.016, 5.182], [7.765, 4.752, 12.71], [6.987, 0.029, 8.534], [0.841, 7.789, 7.038], [8.214, 6.169, 5.412], [1.482, 3.083, 5.808], [3.221, 7.863, 10.481], [5.007, 3.072, 17.213], [6.249, 7.796, 6.101], [5.566, 3.624, 7.056], [2.21, 5.186, 9.302], [6.842, 8.027, 13.06], [1.797, 1.122, 9.04], [2.477, 4.132, 6.576], [10.492, 2.224, 7.751], [5.592, 3.586, 11.729], [5.336, 8.935, 11.215], [3.881, 10.241, 9.452], [4.408, 6.819, 12.542], [5.664, 2.043, 7.369], [4.088, 3.887, 6.428], [4.992, 8.235, 8.428], [2.871, 0.778, 10.157], [6.736, 4.058, 6.008], [0.741, 5.39, 10.003], [9.41, 3.754, 5.825], [3.702, 0.441, 20.804], [6.777, 0.419, 18.342], [2.289, 5.698, 21.289], [6.273, 4.042, 17.634], [3.29, 7.639, 17.332], [8.91, 2.199, 22.769], [8.912, 9.195, 22.77], [2.58, 9.12, 19.23], [1.174, 0.448, 21.004], [6.425, 3.949, 21.004], [0.852, 9.199, 22.816], [1.358, 7.602, 18.301], [10.206, 0.447, 22.396], [0.951, 4.584, 16.632], [0.914, 7.578, 16.342], [2.29, 9.197, 21.289], [6.207, 5.758, 15.488], [8.911, 5.699, 22.771], [1.616, 9.29, 13.799], [8.536, 3.803, 18.648], [10.328, 2.819, 18.585], [5.037, 1.715, 18.195], [8.23, 7.079, 16.84], [8.938, 0.584, 17.445], [10.076, 5.957, 16.278], [5.161, 0.716, 14.869], [8.953, 7.442, 20.811], [3.66, 9.195, 22.762], [8.954, 0.443, 20.813], [0.851, 2.198, 22.817], [8.065, 9.564, 12.833], [5.156, 2.521, 15.693], [8.48, 0.669, 15.404], [6.426, 0.45, 21.003], [3.7, 3.945, 20.806], [1.172, 3.948, 21.001], [4.953, 7.448, 22.391], [10.32, 8.945, 18.802], [7.542, 9.199, 21.297], [2.288, 2.199, 21.288], [7.556, 9.212, 19.179], [6.099, 2.198, 22.817], [2.229, 5.801, 19.138], [5.063, 9.69, 18.608], [9.3, 9.721, 14.33], [4.953, 0.447, 22.389], [10.206, 3.947, 22.395], [0.005, 0.638, 18.651], [2.245, 2.018, 19.146], [1.175, 7.447, 21.003], [6.427, 7.449, 21.006], [1.796, 3.965, 18.282], [4.953, 3.947, 22.39], [6.1, 5.697, 22.818], [10.284, 6.304, 18.372], [4.496, 7.83, 18.845], [5.849, 6.76, 17.958], [7.54, 2.199, 21.296], [3.658, 2.196, 22.759], [3.66, 5.699, 22.76], [0.853, 5.696, 22.815], [10.206, 7.447, 22.395], [7.92, 9.298, 10.456], [8.711, 7.585, 18.72], [3.702, 7.443, 20.804], [3.757, 0.031, 16.231], [1.44, 0.208, 17.453], [8.951, 3.946, 20.813], [7.541, 5.698, 21.298], [6.1, 9.2, 22.817], [3.32, 0.437, 18.31], [8.933, 2.229, 14.428], [0.624, 1.246, 13.101], [8.565, 4.601, 16.813], [3.56, 2.105, 10.765], [3.562, 3.744, 17.445], [6.641, 0.342, 16.374], [7.563, 2.131, 19.179], [7.87, 5.686, 19.233], [9.454, 2.527, 12.317], [6.864, 5.72, 16.912], [2.838, 8.705, 15.484], [0.996, 10.228, 12.615], [6.969, 0.261, 13.93]]}, "structure_after_r2SCAN": {"cell_angstrom": [10.5, 10.5, 28.0], "elements": "O O O Si O O Si O O Si Si Si O O Si Si O Si O Si O Si Si Si O O Si O Si O O O Si Si O O Si O O Si O O Si O O O O O O O O O O Si O Si Si O O Si O O O O O O O O Si O O O O Hf Hf O O O O O O O O Hf Hf O O Hf O O O Hf O O O O Hf Hf O O O O Hf O Hf O O O Hf O Hf Hf O O O O O Hf Hf Hf O O O Hf Hf O O Hf O Hf O O O Hf O Hf O O O O Hf O Hf O O O O O O O O Y V Y V O", "tags": "011011110011110001000010000011011101011110111101000011001110011110001010212112212221211212111111112222111222212212111221122122111222221121122211111111111111", "positions_angstrom": [[9.99, 1.163, 5.379], [5.907, 1.252, 10.476], [4.685, 8.765, 13.76], [6.334, 0.602, 7.169], [10.267, 8.361, 9.346], [9.545, 6.392, 14.404], [6.856, 4.661, 11.422], [10.149, 9.452, 11.783], [8.33, 4.993, 7.872], [7.31, 4.896, 9.136], [0.32, 1.74, 9.247], [4.439, 8.738, 9.887], [8.046, 0.91, 11.539], [0.09, 2.766, 10.416], [10.016, 8.405, 7.76], [2.273, 7.023, 6.989], [2.165, 5.665, 6.091], [9.184, 5.81, 13.009], [5.89, 4.426, 8.455], [10.462, 2.546, 6.168], [2.137, 4.033, 8.161], [7.879, 7.685, 5.946], [3.428, 6.424, 11.439], [8.198, 4.75, 6.255], [9.816, 9.944, 7.259], [5.176, 10.099, 6.617], [4.969, 8.501, 6.839], [7.59, 0.715, 6.151], [5.058, 2.11, 11.596], [6.772, 5.916, 10.329], [8.616, 7.689, 7.383], [10.401, 4.676, 12.575], [0.6, 5.827, 11.583], [9.66, 9.531, 10.257], [2.608, 6.528, 8.514], [7.837, 3.821, 10.316], [9.007, 10.452, 5.934], [1.992, 6.355, 12.249], [3.395, 5.107, 10.463], [7.201, 0.326, 10.181], [9.825, 0.466, 9.58], [3.49, 7.952, 6.395], [5.517, 8.041, 12.604], [9.75, 6.766, 11.771], [2.025, 10.428, 11.515], [5.024, 1.501, 13.064], [8.546, 9.016, 5.182], [7.797, 4.984, 12.705], [6.987, 0.029, 8.534], [0.841, 7.789, 7.038], [8.214, 6.169, 5.412], [1.482, 3.083, 5.808], [3.327, 7.768, 10.551], [5.401, 3.516, 17.172], [6.249, 7.796, 6.101], [5.566, 3.624, 7.056], [2.256, 5.173, 9.296], [7.11, 7.958, 12.91], [1.827, 1.165, 9.161], [2.477, 4.132, 6.576], [10.492, 2.224, 7.751], [5.641, 3.662, 11.717], [5.512, 8.853, 11.123], [3.819, 10.19, 9.618], [4.784, 6.556, 12.319], [5.664, 2.043, 7.369], [4.088, 3.887, 6.428], [4.992, 8.235, 8.428], [2.812, 0.729, 10.351], [6.736, 4.058, 6.008], [0.836, 5.405, 10.058], [9.41, 3.754, 5.825], [4.188, 0.85, 20.748], [7.179, 0.841, 18.357], [2.776, 6.107, 21.232], [6.664, 4.476, 17.587], [3.731, 7.984, 17.307], [9.397, 2.608, 22.712], [9.399, 9.604, 22.713], [3.025, 9.503, 19.162], [1.661, 0.857, 20.947], [6.912, 4.358, 20.948], [1.339, 9.608, 22.759], [1.801, 7.952, 18.246], [10.692, 0.856, 22.339], [1.331, 4.893, 16.596], [1.356, 7.874, 16.265], [2.777, 9.607, 21.233], [6.624, 6.162, 15.465], [9.398, 6.108, 22.714], [1.873, 10.024, 14.169], [9.025, 4.204, 18.618], [10.776, 3.166, 18.575], [5.439, 2.144, 18.126], [8.704, 7.474, 16.761], [9.349, 0.924, 17.334], [10.495, 6.289, 16.208], [5.525, 1.138, 14.973], [9.44, 7.851, 20.755], [4.147, 9.605, 22.706], [9.44, 0.852, 20.756], [1.338, 2.608, 22.76], [8.211, 9.614, 12.773], [5.52, 2.965, 15.639], [8.789, 0.874, 15.331], [6.913, 0.859, 20.947], [4.187, 4.354, 20.749], [1.659, 4.357, 20.944], [5.44, 7.857, 22.334], [10.76, 9.306, 18.713], [8.028, 9.608, 21.24], [2.775, 2.608, 21.232], [8.022, 9.63, 19.12], [6.586, 2.607, 22.761], [2.656, 6.185, 19.091], [5.495, 10.113, 18.574], [9.713, 10.052, 14.073], [5.44, 0.856, 22.333], [10.692, 4.356, 22.338], [0.329, 0.979, 18.621], [2.8, 2.49, 19.121], [1.662, 7.856, 20.946], [6.913, 7.858, 20.949], [2.224, 4.346, 18.254], [5.44, 4.357, 22.333], [6.587, 6.106, 22.761], [10.71, 6.666, 18.302], [4.952, 8.248, 18.791], [6.365, 7.236, 17.92], [8.027, 2.608, 21.239], [4.145, 2.605, 22.703], [4.147, 6.108, 22.704], [1.34, 6.106, 22.759], [10.692, 7.856, 22.338], [8.011, 9.334, 10.444], [9.135, 7.966, 18.653], [4.189, 7.853, 20.748], [4.18, 0.291, 16.17], [1.85, 0.702, 17.499], [9.437, 4.355, 20.756], [8.028, 6.108, 21.241], [6.587, 9.609, 22.76], [3.724, 0.844, 18.295], [8.881, 2.448, 14.322], [0.613, 1.575, 13.025], [8.973, 4.979, 16.785], [3.572, 2.045, 10.935], [3.976, 4.219, 17.372], [7.02, 0.814, 16.402], [8.03, 2.541, 19.12], [8.318, 6.08, 19.173], [9.359, 2.677, 12.171], [7.302, 6.113, 16.882], [3.259, 8.904, 15.385], [0.887, 10.468, 12.924], [7.2, 0.139, 14.093]]}, "run_times": ["melt and quench of 2 cells with the learned potential PET-MAD, 64 runs (156 atoms): 1,928 to 7,287 s each on 4 vCPUs (AMD EPYC, Intel Xeon).", "r²SCAN relaxation, 128 runs (156 atoms): 80 to 894 s each on 16 vCPUs (AMD EPYC, Intel Xeon).", "HSE06 single point, 4 runs (156 atoms): 507 to 569 s each on 16 vCPUs (AMD EPYC)."]}